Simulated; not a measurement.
{"formula": "Sc8Cu2Zn", "space_group": "C2/m", "property": "electric field gradients and quadrupole couplings", "method": {"name": "r²SCAN", "program": "dft", "known_error": "In our tests on 74 crystals, none a known magnet or with a U, 83 quadrupole couplings lay typically 10% from the measured ones, but small ones can be far off, and in four salts with nearly degenerate d orbitals Fe's Mössbauer splittings were mostly 1.6 to 3 times too large."}, "notes": ["The gradients are for atoms at rest. Vzz is the tensor's principal value of largest size. A coupling is the size of eQVzz/h, for the isotope's tabulated quadrupole moment Q (Stone, IAEA, INDC(NDS)-0833, 2021). A site's number counts its element's sites in the structure's order.", "The gradients are those of the magnetic state, whose order, uneven filling of the orbitals or slight distortion can give a site a gradient or an asymmetry that the structure's symmetry forbids. Where it makes a site's atoms differ, the largest is given. An NQR line leaves out the hyperfine field of that order, which would split it."], "caution": "Some of these results are doubtful; see the notes after them.", "values": {"sites": {"Sc1": {"Vzz_1e21_V_per_m2": 0.44, "asymmetry": 0.97, "isotope": "45Sc", "quadrupole_coupling_size_MHz": 2.33, "highest_NQR_line_MHz": 0.449}, "Sc2": {"Vzz_1e21_V_per_m2": 1.89, "asymmetry": 0.7, "isotope": "45Sc", "quadrupole_coupling_size_MHz": 10.1, "highest_NQR_line_MHz": 2.05}, "Sc3": {"Vzz_1e21_V_per_m2": 0.62, "asymmetry": 0.53, "isotope": "45Sc", "quadrupole_coupling_size_MHz": 3.29, "highest_NQR_line_MHz": 0.683}, "Sc4": {"Vzz_1e21_V_per_m2": -0.58, "asymmetry": 0.4, "isotope": "45Sc", "quadrupole_coupling_size_MHz": 3.08, "highest_NQR_line_MHz": 0.649}, "Cu": {"Vzz_1e21_V_per_m2": -2.62, "asymmetry": 0.79, "Vzz_axis": "at 47° to its shortest bond (to Cu)", "isotope": "63Cu", "quadrupole_coupling_size_MHz": 13.9, "highest_NQR_line_MHz": 7.65}, "Zn": {"Vzz_1e21_V_per_m2": 0.38, "asymmetry": 0.16, "isotope": "67Zn", "quadrupole_coupling_size_MHz": 1.13, "highest_NQR_line_MHz": 0.336}}}, "structure": {"cell": {"a": 17.587, "b": 3.276, "c": 8.216, "beta": 103.23}, "sites": [["Sc", "4i", 0.1186, 0, 0.4781], ["Sc", "4i", 0.1952, 0, 0.8528], ["Sc", "4i", 0.3704, 0, 0.8554], ["Sc", "4i", 0.4663, 0, 0.2613], ["Cu", "4i", 0.2544, 0, 0.3763], ["Zn", "2a", 0, 0, 0]], "relaxed_in": "r²SCAN", "starting_structure": "a calculated one from the Alexandria database"}, "ground_state": {"method": "r²SCAN", "program": "dft", "energy_above_hull_meV_per_atom": 89, "magnetic_order": "ferromagnetic", "kind_of_order_is_decided_in_this_method": false}, "notes_on_the_results": {"notes": ["By Löwdin's projections, Cu's d orbitals hold 9.71 electrons, and dxy + dx²−y² − (dxz + dyz)/2 − dz² is −0.02, with z along the axis of Vzz. These counts move charge from anions to cations, so they compare only between sites with like neighbours, and to about 0.03 electron. A positive imbalance makes Vzz more positive, but uneven p orbitals, which aren't counted, often outweigh it.", "At Sc1, Sc2, Sc3, Sc4 and Zn, a coarser mesh of k-points may change the gradient by up to a quarter, or by 0.04 × 10²¹ V/m² where it is small.", "Where the asymmetry is near 1, Vzz's sign and axis say little.", "The remaining notes are on the crystal's structure and ground state.", "The magnetic order is undecided, since the lowest states are too close to rank with confidence. DFT often gives a metal weak moments that the real one lacks, so this one's may not be real."]}, "run_times": {"this_property": ["r²SCAN single point with electric field gradients, 2 runs (11 atoms, spin-polarised): 57 s (400 k-points) and 98 s (900 k-points) on 16 vCPUs (AMD EPYC).", "r²SCAN single point (11 atoms, 450 k-points, spin-polarised): 80 s on 16 vCPUs (AMD EPYC).", "Together these used 63 vCPU-minutes."]}}